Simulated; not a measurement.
{"formula": "PbMn(SeO4)2", "space_group": "R32", "property": "orbital make-up of the electronic states", "method": {"name": "r²SCAN+U (U = 1.7 eV on Mn), with Löwdin's projections of the states", "program": "our DFT code", "known_error": "In our tests on eleven compounds of Cr to Ni, VASP's U, which acts on other orbitals than our DFT code's, gave the d states 1 to 9 points more of the valence edge, in one made the lowest empty state another band's, and moved the d states' centre up by up to 0.4 eV and the anion's p down by up to 0.6 in the five where those were compared, while another choice of orbitals often changes a share by 10 to 60% of itself."}, "notes": ["Our DFT code projects the states on free atoms' orbitals, made orthogonal by Löwdin's method, and our own script averages over energy, so counts and shares are approximate.", "A shell's centre is the mean energy of the middle 80% of its filled states, over all its element's atoms, and its marks are the means around their 10% and 90% points. Its count includes its share of the bonds, so a formally empty shell has one too.", "What a shell has below the lowest energy that is counted, as in the 2s bands of N, O and F, is left out, so its count can be short.", "Energies are from the valence-band top, and states are counted down to −12 eV, or −17 for Pb 6s. A shell may have gaps between its marks, so its centre is a mean and needn't be a level. Weight in a distant band can pull a mark far out, and the centre too.", "The U lowers the filled states of the shell that it acts on and raises the empty ones, so these figures depend on its size.", "The shares of the highest filled and the lowest empty state are means over any states that are degenerate with them. Those within 0.3 eV can differ, since a flatter band nearby can outweigh that state.", "The rest of the states lies in shells that aren't named, such as most elements' outer s, or in no orbital, as between the atoms. At the lowest empty state it is so large that the named shells are a poor description. Most metals' empty p shells aren't projected on, so their neighbours' counts and shares take in part of that weight.", "These states are calculated without spin–orbit coupling, which would split Pb 6p and Se 4p.", "The remaining notes are on the crystal's structure and ground state.", "In our tests on oxides of divalent Mn or Ni, the gap in r²SCAN with a U was mostly too narrow, by up to 1.8 eV.", "With spin–orbit coupling a gap in r²SCAN+U is usually too narrow, so it needn't be nearer the real one than the gap without.", "r²SCAN+U can choose the wrong magnetic order, or give one to a crystal that really has none."], "caution": "The crystal's structure or ground state is in some doubt; see the notes after the results.", "values": {"filled_shells": {"Pb 6s": {"electrons_per_atom": 2.0, "centre_eV": -6.26, "lower_mark_eV": -7.5, "upper_mark_eV": -1.8}, "Pb 6p": {"electrons_per_atom": 0.8, "centre_eV": -3.54, "lower_mark_eV": -6.6, "upper_mark_eV": -1.8}, "Mn 3d": {"electrons_per_atom": 5.1, "centre_eV": -1.84, "lower_mark_eV": -4.2, "upper_mark_eV": -0.2}, "Se 4p": {"electrons_per_atom": 1.4, "centre_eV": -6.21, "lower_mark_eV": -6.9, "upper_mark_eV": -4.3}, "O 2p": {"electrons_per_atom": 4.9, "centre_eV": -3.1, "lower_mark_eV": -6.8, "upper_mark_eV": -1.2}}, "shares_within_0.3_eV_of_the_valence_band_top_percent": {"Mn 3d": 49, "O 2p": 47, "Se 4p": 1, "Pb 6p": 1, "the rest": 3}, "shares_within_0.3_eV_of_the_conduction_band_bottom_percent": {"Pb 6p": 37, "O 2p": 20, "Se 4p": 3, "the rest": 39}, "shares_of_the_highest_filled_state_percent": {"O 2p": 50, "Mn 3d": 47, "the rest": 2}, "shares_of_the_lowest_empty_state_percent": {"Pb 6p": 40, "O 2p": 17, "Se 4p": 3, "the rest": 40}, "other_spins_edge_below_the_valence_band_top_eV": 0.94, "other_spins_edge_above_the_conduction_band_bottom_eV": 0.23, "top_and_bottom_have_opposite_spins": false}, "structure": {"cell": {"a": 4.971, "c": 22.818}, "sites": [["Pb", "3a", 0, 0, 0], ["Mn", "3b", 0, 0, 0.5], ["Se", "6c", 0, 0, 0.2497], ["O", "6c", 0, 0, 0.3222], ["O", "18f", 0.001, 0.3173, 0.2286]], "relaxed_in": "r²SCAN+U (U = 1.7 eV on Mn)", "starting_structure": "a calculated one from the Alexandria database"}, "ground_state": {"method": "r²SCAN+U", "program": "our DFT code", "energy_above_hull_meV_per_atom": 95, "magnetic_order": "ferromagnetic", "kind_of_order_is_decided_in_this_method": false}, "notes_on_the_results": {"notes": ["The remaining notes are on the crystal's structure and ground state.", "The magnetic order is undecided, since the lowest states are too close to rank with confidence.", "The gap depends on the order: in r²SCAN+U and on the same k-points, another state, with opposed spins and no net moment, has a gap that is 0.13 eV wider."]}, "run_times": {"this_property": ["Our DFT code, r²SCAN+U single point with density of states (12 atoms, 6×6×6 k-mesh, 13×13×13 k-mesh for the density of states, spin-polarised): 2.1 min on 16 vCPUs (Intel Xeon)."]}}